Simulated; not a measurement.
{"formula": "La3MnGa5O14", "space_group": "P321", "property": "surface energy and band edges", "of": {"face": "(1 0 -1 0)", "termination": "O, with La at 0.89 Å beneath it as cut"}, "method": {"name": "r²SCAN+U (U = 1.7 eV on Mn) on a slab, with HSE06 for the band edges that are marked so", "program": "dft", "known_error": "Magnets with a gap are untested, and on ten faces of other crystals ionisation energies were on average 0.8 eV too low in r²SCAN and 0.4 eV off in HSE06, and up to 1.7 and 1.1 too low. No slab in those tests had a U."}, "notes": ["The slab was started in the crystal's magnetic order, and no other was tried at the face.", "The band edges are the crystal's own, and leave out the face's states in the gap.", "The moments are sizes, for each element's outermost atoms, however deep those lie. Each is within a sphere whose radius is about 0.4 of its atom's shortest bond, so a change in that bond at the face changes the value by that alone.", "The cut isn't flat, but goes round some atoms.", "The cut breaks 14.4 La–O (2.49 to 2.85 Å) and 4.8 Ga–O (1.87 Å) bonds per nm², for the two new faces together.", "With a U, the d or f electrons at a face may have several states, and no other was sought.", "The slab is bare and stoichiometric. A learned potential (PET-OMat) chose its cut and starting positions, from which r²SCAN+U relaxed it, with its middle held. A reconstruction may have been missed.", "The remaining notes are on the crystal's structure and ground state.", "In our tests on oxides, the gap in r²SCAN with a U missed measured ones by 0.5 eV on average, and was about as often too wide as too narrow.", "r²SCAN+U can choose the wrong magnetic order, or give one to a crystal that really has none."], "caution": "Some of these results are doubtful; see the notes after them.", "structure": {"cell": {"a": 8.22, "c": 5.08}, "sites": [["La", "3e", 0.4203, 0, 0], ["Mn", "1a", 0, 0, 0], ["Ga", "2d", "1/3", "2/3", 0.4688], ["Ga", "3f", 0.7631, 0, 0.5], ["O", "2d", "1/3", "2/3", 0.8233], ["O", "6g", 0.0773, 0.2122, 0.7702], ["O", "6g", 0.1487, 0.6942, 0.3055]], "relaxed_in": "r²SCAN+U (U = 1.7 eV on Mn)", "starting_structure": "a guess, made by putting other elements into another crystal's structure, and relaxing or resizing it with learned potentials", "slab": {"atoms": 138, "thickness_A": 21.4, "surface_cell": {"a": 8.22, "b": 10.16, "gamma": 90.0}}}, "values": {"surface_energy_J_per_m2": 1.09, "ionisation_energy_eV": 6.6, "electron_affinity_eV": 3.64, "ionisation_energy_hse06_eV": 7.39, "electron_affinity_hse06_eV": 3.2, "gap_at_face_eV": 2.58, "filled_surface_states_above_valence_top_eV": 0.38, "tensile_surface_stress_averaged_over_directions_N_per_m": -0.5, "outer_atoms_move_out_from_slab_middle_A": {"O": -0.18}, "moment_within_spheres_of_topmost_atoms_μB": {"Mn": 2.59}, "their_moment_within_spheres_in_the_crystal_μB": {"Mn": 2.67}}, "ground_state": {"method": "r²SCAN+U", "program": "dft", "energy_above_hull_meV_per_atom": 0, "magnetic_order": "antiferromagnetic"}, "notes_on_the_results": {"notes": ["Relaxing forms new Ga–O bonds of 1.99 Å in place of severed ones.", "The surface stress isn't converged with thickness: a thinner slab gives -0.3 N/m."]}, "run_times": {"this_property": ["The learned potential PET-OMat, first guess at the structure, which DFT may not use (46 atoms): 12 s on 4 vCPUs (AMD EPYC).", "The learned potential PET-OMat, screening and relaxations of candidate slabs, 6 runs: from 11 s (at most 96 atoms) to 16 min (at most 200 atoms, 5 faces) on 16 vCPUs, summing to 39 min.", "r²SCAN+U relaxation in a fixed cell, 6 runs (spin-polarised, cell with vacuum): from 77 s (138 atoms, 2 k-points, 6 steps) to 15 min (230 atoms, 2 k-points, 8 steps) on 16 vCPUs, summing to 24 min.", "r²SCAN+U single point, 13 runs (spin-polarised): from 38 s (46 atoms, 36 k-points) to 28 min (230 atoms, 6 k-points, cell with vacuum) on 16 vCPUs, summing to 71 min.", "r²SCAN+U single point, 3 runs (spin-polarised): from 4.1 min (46 atoms, 448 k-points) to 89 min (230 atoms, 28 k-points, cell with vacuum) on 32 vCPUs (Intel Xeon), summing to 2.1 h.", "r²SCAN+U single point with band energies, 4 runs (spin-polarised): from 20 s (46 atoms, 18 k-points, bands at 1 k-point) to 32 min (230 atoms, 6 k-points, bands at 14 k-points, cell with vacuum) on 16 vCPUs (Intel Xeon), summing to 75 min.", "HSE06 single point with band energies (46 atoms, 18 k-points, bands at 1 k-point, spin-polarised): 1.7 min on 32 vCPUs (Intel Xeon).", "HSE06 single point, 2 runs (spin-polarised, cell with vacuum): 11 min (92 atoms, 4 k-points) and 17 min (138 atoms, 2 k-points) on 16 vCPUs (Intel Xeon).", "Together these used 130 vCPU-hours.", "These runs were for 5 cuts of its faces together."]}}